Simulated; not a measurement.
{"formula": "ScWMn", "space_group": "Imma", "property": "plasma frequency and Fermi velocity", "method": {"name": "r²SCAN", "program": "The DFT code and BoltzTraP2 26.3.1", "known_error": "In our tests on 28 metals, its plasma frequencies missed the measured ones by 13% in the median and were mostly too high, most of all in the magnets Fe and FeSn, at 1.7 and 2.6 times the measured."}, "notes": ["BoltzTraP2 interpolated the bands from 1186 irreducible k-points. The sums over the Fermi surface are at 300 K, without spin–orbit coupling. The plasma frequency is Drude's, unscreened. All electrons are taken to have one mean free path λ, which isn't calculated. Correlations that make electrons heavier are left out.", "These are the figures of the magnetic order that is given, and can change much with that order.", "The remaining notes are on the crystal's structure and ground state.", "r²SCAN can give a metal moments that are too large, or that the real one lacks, and can choose the wrong order."], "structure": {"cell": {"a": 5.308, "b": 5.143, "c": 7.414}, "sites": [["Sc", "4e", 0, 0.25, 0.6248], ["W", "4a", 0, 0, 0], ["Mn", "4c", 0.25, 0.25, 0.25]], "relaxed_in": "r²SCAN", "starting_structure": "a calculated one from the Alexandria database"}, "values": {"plasma_frequency_eV": 2.74, "rms_fermi_velocity_1e5_m_per_s": 2.52, "resistivity_times_mean_free_path_1e-16_ohm_m2": 18.4, "lowest_plasma_frequency_eV": 2.17, "highest_plasma_frequency_eV": 3.58, "resistivity_times_mean_free_path_along_best_axis_1e-16_ohm_m2": 12.1, "resistivity_times_mean_free_path_along_worst_axis_1e-16_ohm_m2": 27.3}, "ground_state": {"method": "r²SCAN", "program": "dft", "energy_above_hull_meV_per_atom": 115, "magnetic_order": "antiferromagnetic"}, "notes_on_the_results": {"notes": ["The plasma frequency is 3.58 eV along b, 2.22 along a and 2.17 along c, with a root mean square of 2.74. On their own k-mesh, these sums have 0.76 states per eV and atom at the Fermi level.", "The resistivity times λ is 12.1 × 10⁻¹⁶ Ω m² along b, 23.0 along a and 27.3 along c, with a harmonic mean of 18.4."]}, "run_times": {"this_property": ["r²SCAN single point with band energies, 9 runs (12 atoms, 420 k-points, spin-polarised): from 17 s (bands at 72 k-points) to 56 s (bands at 320 k-points) on 16 vCPUs (AMD EPYC), summing to 5.7 min.", "BoltzTraP2, band interpolation and Boltzmann transport, 4 runs (12 atoms): from 6 s (24 bands, 72 irreducible k-points) to 13 s (24 bands, 1,186 irreducible k-points) on 4 vCPUs (AMD EPYC), summing to 33 s.", "Together these used 94 vCPU-minutes."]}}